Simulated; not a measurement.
{"formula": "Ba2CaOsO6", "space_group": "Fm-3m", "property": "Mössbauer parameters", "of": {"nucleus": "189Os"}, "method": {"name": "r²SCAN", "program": "dft", "known_error": "In our tests its isomer shifts missed 5 measured ones by 0.18 mm/s on average, of a range of 5.3."}, "notes": ["The parameters are for atoms at rest. They are calculated with harder PAW data than usual. Velocities are for the γ ray of 36.2 keV.", "The hyperfine field rests on the calculated magnetic order, leaves out its orbital and dipolar parts, which can be as large, and isn't given as a value. It has hardly been tested at this nucleus, and may be several times off.", "The isomer shift is against a source of ¹⁸⁹Ir, from the density at the nucleus by a straight line that is fitted to the measured shifts of 5 sites. So few sites, none of them in an alloy, make the known error itself unsure, and three of them are complex ions, which we calculated in salts of our own choice.", "The values leave out spin–orbit coupling.", "The remaining notes are on the crystal's structure and ground state.", "Without a U, r²SCAN can turn an insulating oxide or halide with moments into a metal.", "The magnetic orders were compared without spin–orbit coupling, which is strong on Os, and can change which is lowest.", "r²SCAN can give a metal moments that are too large, or that the real one lacks, and can choose the wrong order."], "caution": "The crystal's structure or ground state is in some doubt; see the notes after the results.", "structure": {"cell": {"a": 8.365}, "sites": [["Ba", "8c", 0.25, 0.25, 0.25], ["Ca", "4a", 0, 0, 0], ["Os", "4b", 0.5, 0.5, 0.5], ["O", "24e", 0.2705, 0, 0]], "relaxed_in": "r²SCAN", "starting_structure": "a measured one from the Crystallography Open Database"}, "values": {"sites": {"Os": {"isomer_shift_mm_per_s": -1.09, "quadrupole_coupling_mm_per_s": 0, "contact_hyperfine_field_T": null}}}, "ground_state": {"method": "r²SCAN", "program": "dft", "energy_above_hull_meV_per_atom": 0, "magnetic_order": "ferromagnetic", "kind_of_order_is_decided_in_this_method": false}, "notes_on_the_results": {"notes": ["At Os the calculation gives a contact hyperfine field of −83.3 T, counted as positive along the crystal's net spin moment.", "By Löwdin's projections, Os's d orbitals hold 5.58 electrons. These counts move charge from anions to cations, so they compare only between sites with like neighbours, and to about 0.03 electron.", "The remaining notes are on the crystal's structure and ground state.", "The magnetic order is undecided, since the lowest states are too close to rank with confidence.", "The Os ions lie on a symmetry axis and, by a rough count from the net moment, may have their d level partly filled. Uniform strains that split it led to no clearly lower state, but no run started from a Jahn–Teller distortion that alternates from ion to ion. So r²SCAN could have missed a gap that needs such a distortion, or an order of the orbitals or charges."]}, "run_times": {"this_property": ["r²SCAN single point with electric field gradients, 2 runs (10 atoms, spin-polarised, 800 eV cutoff): 28 s (11×11×11 k-mesh) and 44 s (14×14×14 k-mesh) on 16 vCPUs (AMD EPYC).", "r²SCAN single point (10 atoms, 1,024 k-points, spin-polarised): 35 s on 4 vCPUs (AMD EPYC).", "Together these used 22 vCPU-minutes."]}}